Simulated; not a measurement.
{"formula": "ScInS2", "space_group": "R-3m", "property": "phonon spectrum", "method": {"name": "harmonic phonons by finite displacements in r²SCAN", "program": "Our DFT code for the forces and phonopy 4.13 for the interpolation, with our own scripts for the force constants and sums", "known_error": "In our tests of r²SCAN, 11 of 136 crystals with a measured structure had an imaginary mode, and in 7 crystals whose lowest mode was at 20i to 73i cm⁻¹, VASP's lay within 9 cm⁻¹ of it."}, "notes": ["The force constants are from frozen waves at 8 distinct wavevectors, on a superlattice that is at least 15 Å across.", "The LO–TO splitting is from Born charges and ε∞ found by perturbation theory in our DFT code with r²SCAN.", "The optical frequencies at Γ are without the shift of the longitudinal modes.", "The zone's boundary is listed only where a wave doubles the cell.", "The dispersion's lines are in the reciprocal axes of the conventional cell, and run from Γ up to the wave that doubles the primitive cell. A point with * is interpolated, which is least sure for the lowest branches, and can make a real mode imaginary. At ζ = 0 the longitudinal modes have their shift for that direction. A mode with * that lies below the lowest calculated one may be the interpolation's own error.", "A negative frequency is an imaginary one.", "Wavevectors q are in the reciprocal axes of the conventional cell."], "caution": "Some of these results are doubtful; see the notes after them.", "values": {"has_imaginary_modes": true, "most_imaginary_frequency_cm-1": -38, "most_imaginary_at": "q = (0, 1/2, 1)", "highest_frequency_cm-1": 363, "optical_frequencies_at_gamma_cm-1": [41, 41, 52, 210, 210, 219, 219, 282, 314], "highest_longitudinal_frequency_at_gamma_cm-1": 363, "frequencies_at_zone_boundary_cm-1": {"q = (0, 1/2, 1)": [-38, 43, 62, 133, 138, 198, 208, 213, 217, 240, 277, 287], "q = (1/2, 0, 1/2)": [-25, 43, 67, 141, 142, 172, 196, 205, 220, 253, 282, 305], "q = (0, 0, 3/2)": [28, 28, 50, 50, 100, 110, 204, 204, 224, 224, 285, 363]}, "dispersion_cm-1": {"(ζ, 0, 0)": {"ζ = 0": [0, 0, 0, 41, 52, 59, 210, 210, 219, 282, 314, 333], "ζ = 3/8*": [-19, 41, 66, 127, 130, 190, 200, 212, 221, 242, 268, 315], "ζ = 3/4": [21, 36, 42, 89, 92, 146, 211, 220, 234, 257, 272, 309], "ζ = 9/8*": [31, 40, 60, 69, 86, 99, 203, 218, 224, 248, 290, 339], "ζ = 3/2": [-38, 43, 62, 133, 138, 198, 208, 213, 217, 240, 277, 287]}, "(ζ, ζ, 0)": {"ζ = 0": [0, 0, 0, 41, 52, 59, 210, 210, 219, 282, 314, 333], "ζ = 1/6*": [-13, 41, 63, 106, 118, 163, 215, 217, 234, 253, 264, 316], "ζ = 1/4": [-35, 52, 65, 123, 162, 191, 215, 229, 229, 249, 254, 287], "ζ = 1/3*": [-40, 61, 62, 141, 193, 194, 207, 212, 225, 261, 263, 278], "ζ = 1/2": [-38, 43, 62, 133, 138, 198, 208, 213, 217, 240, 277, 287]}, "(0, 0, ζ)": {"ζ = 0": [0, 0, 0, 41, 41, 153, 210, 210, 219, 219, 282, 363], "ζ = 3/8*": [13, 13, 28, 42, 42, 150, 209, 209, 220, 220, 282, 363], "ζ = 3/4*": [22, 22, 45, 45, 56, 140, 207, 207, 222, 222, 283, 363], "ζ = 9/8*": [27, 27, 49, 49, 81, 125, 205, 205, 224, 224, 284, 363], "ζ = 3/2": [28, 28, 50, 50, 100, 110, 204, 204, 224, 224, 285, 363]}}, "density_of_states": {"bin_width_cm-1": 20, "percent_of_modes": [1, 4, 10, 6, 3, 4, 7, 3, 2, 6, 14, 10, 9, 6, 5, 4, 1, 0, 0], "percent_imaginary": 5.7}, "mean_frequency_cm-1": null, "zero_point_energy_meV_per_atom": null, "vibrational_entropy_J_per_K_mol_atoms": null, "isochoric_heat_capacity_J_per_K_mol_atoms": null}, "structure": {"cell": {"a": 3.753, "c": 22.289}, "sites": [["Sc", "3a", 0, 0, 0], ["In", "3b", 0, 0, 0.5], ["S", "6c", 0, 0, 0.2691]], "relaxed_in": "r²SCAN", "starting_structure": "a calculated one from the Alexandria database"}, "ground_state": {"method": "r²SCAN", "program": "our DFT code", "energy_above_hull_meV_per_atom": 49, "magnetic_order": "none"}, "notes_on_the_results": {"notes": ["There are imaginary modes at 4 of the 8 wavevectors that were calculated. The lowest calculated mode is 38i cm⁻¹ at q = (0, 1/2, 1). It has 99% of its kinetic energy on In, and moves the atoms mostly along c. In moves furthest. So the crystal would distort at 0 K, unless zero-point motion prevents it. Heat can make such a structure stable, which harmonic phonons can't show.", "The sums over the modes don't count as values, since they need every mode to be real. With every imaginary mode, which is 5.7% of all, taken as a real one of the same size, the sums over the zone give a mean frequency of 168 cm⁻¹, a zero-point energy of 31.3 meV per atom, and at 298 K an entropy of 36.8 and a heat capacity of 23.3 J/(K·mol of atoms).", "The remaining notes are on the crystal's structure and ground state.", "Another structure of this formula, one built by analogy with a form of TlScS₂, in space group P6_3/mmc, lies 7 meV per atom below the crystal.", "At its size, the gap in r²SCAN is typically 20 to 40% too narrow, by our tests, and can be under half the real one."]}, "run_times": {"this_property": ["Our DFT code, r²SCAN single point, 7 runs (4 atoms, 800 k-points): 13 to 37 s each on 4 vCPUs (AMD EPYC), summing to 3.8 min.", "Our DFT code, r²SCAN single point, 27 runs: from 16 s (8 atoms, 400 k-points) to 39 s (16 atoms, 200 k-points) on 16 vCPUs (AMD EPYC), summing to 11 min.", "Our DFT code, r²SCAN DFPT permittivity and Born charges with their ground state (4 atoms, 196 k-points, further k-points of its own for the field's response): 33 s on 4 vCPUs (AMD EPYC).", "phonopy, phonon spectrum and thermal properties from given force constants (4 atoms): 2 s on 4 vCPUs (AMD EPYC).", "phonopy, phonon density of states from given force constants (4 atoms): 3 s on 4 vCPUs (AMD EPYC).", "phonopy, phonon dispersion from given force constants (4 atoms): 1 s on 4 vCPUs (AMD EPYC).", "Together these used 3.3 vCPU-hours."]}}